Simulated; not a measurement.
{"formula": "Y4Cu3O4S4", "space_group": "I-42m", "property": "relaxed structure and formation energy", "method": {"name": "r²SCAN", "program": "dft", "known_error": "On compounds other than oxides and halides in our tests, it missed measured formation enthalpies by 0.06 eV per atom and volumes by 1.6% on average. Its competing phases and elements may have used any of our builds. Put on one zero, their energies agreed within 0.13 meV per atom in nine of ten, but about one magnetic run in fifty ended in another state."}, "notes": ["A learned potential took the relaxation's first steps, and DFT finished it. No distortion of lower symmetry was looked for, except any that an order of spins or orbitals brings, so the crystal may be unstable against one.", "The hull is built from a list of measured and predicted phases of these elements, in the same method. Most of those were relaxed by a learned potential and then loosely by DFT, which in a few left the potential's cell as it was.", "In our tests the cohesive energies of 22 transition metals missed by 0.4 eV per atom on average, and a compound carries its elements' errors in proportion.", "The states at the Fermi level are averaged over about 0.1 eV.", "A label such as Cu1 counts that element's sites, in the structure's order.", "Our list of phases has no other structure of this formula, so none was compared."], "structure": {"cell": {"a": 5.374, "c": 16.507}, "sites": [["Y", "8i", 0.2475, 0.2475, 0.1809], ["Cu", "2a", 0, 0, 0], ["Cu", "4c", 0, 0.5, 0], ["O", "4d", 0, 0.5, 0.25], ["O", "4e", 0, 0, 0.2519], ["S", "8i", 0.2508, 0.2508, 0.4164]], "relaxed_in": "r²SCAN", "before_relaxation": {"source": "a guess, made by putting other elements into another crystal's structure, and relaxing or resizing it with learned potentials", "space_group": "I-42m", "cell": {"a": 5.383, "c": 16.333}, "sites": [["Y", "8i", 0.2471, 0.2471, 0.1801], ["Cu", "2a", 0, 0, 0], ["Cu", "4c", 0, 0.5, 0], ["O", "4d", 0, 0.5, 0.25], ["O", "4e", 0, 0, 0.252], ["S", "8i", 0.2499, 0.2499, 0.4153]]}}, "values": {"formation_energy_eV_per_atom": -2.369, "energy_above_hull_meV_per_atom": 64, "cohesive_energy_eV_per_atom": 5.79, "band_gap_eV": 0.0, "states_at_fermi_level_per_eV_per_atom": 0.4, "unenhanced_sommerfeld_coefficient_mJ_per_K2_per_mol_of_atoms": 0.94, "density_g_per_cm3": 5.15, "volume_Å3_per_atom": 15.89, "magnetic_order": "none", "dimensions_of_bonding": 3, "is_polar": false, "nearest_neighbours_Å": {"Y–O": 2.22, "Cu–S": 2.34}, "neighbours": {"Y": "4 O at 2.22 Å and 4 S (2 at 3.11 and 2 at 3.15 Å)", "Cu1": "4 S at 2.34 Å and 4 Cu at 2.69 Å [CuS₄ tetrahedron]", "Cu2": "4 S at 2.35 Å and 2 Cu at 2.69 Å [CuS₄ tetrahedron]", "O1": "4 Y at 2.22 Å", "O2": "4 Y at 2.22 Å", "S": "3 Cu (1 at 2.34 and 2 at 2.35 Å) and 4 Y (2 at 3.11 and 2 at 3.15 Å)"}, "shortest_distances_of_other_pairs_Å": {"Y–Y": 3.53, "Y–Cu": 3.53}, "lowest_mixture_of_other_formulas": [{"formula": "Y2O2S", "space_group": "P-3m1", "share_of_atoms": 0.667, "formation_energy_eV_per_atom": -3.516, "structure_is_from": "the Materials Project"}, {"formula": "Cu3S2", "space_group": "P-42_1m", "share_of_atoms": 0.333, "formation_energy_eV_per_atom": -0.267, "structure_is_by_analogy": true}], "energy_above_that_mixture_meV_per_atom": 64}, "notes_on_the_results": {"notes": ["Through its 4 O and 4 S, Y shares faces with 4 Y, edges with 4 Y and 3 Cu, and corners with 4 Y and 6 Cu. Through its 4 S, Cu1 shares edges with 4 Y and 4 Cu, and corners with 8 Y. Through its 4 S, Cu2 shares edges with 4 Y and 2 Cu, and corners with 8 Y and 4 Cu (Cu–S–Cu 108°).", "The formation energy is relative to hcp Y (ferromagnetic in r²SCAN, unlike the real metal; the moments lower that metal by about 40 meV per Y atom), fcc Cu, O₂ molecules and orthorhombic S₈.", "The relaxed crystal is itself among the listed phases, one built by analogy with a form of Ce₄Cu₃O₄S₄.", "No lower state came from starting with parallel spins."]}, "run_times": {"relaxation_and_ground_state": ["The learned potential PET-MAD, first guess at the structure, which DFT may not use (15 atoms): 14 s on 4 vCPUs (Intel Xeon).", "r²SCAN single point, 5 runs (15 atoms): from 19 s (147 k-points, light settings) to 48 s (392 k-points) on 4 vCPUs (Intel Xeon), summing to 2.5 min.", "r²SCAN relaxation (15 atoms, 147 k-points, 5 steps): 28 s on 16 vCPUs (Intel Xeon).", "r²SCAN single point with band energies (15 atoms, 243 k-points, bands at 99 k-points): 16 s on 16 vCPUs (AMD EPYC).", "Together these used 23 vCPU-minutes."]}}